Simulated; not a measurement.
{"subject": "Diffusion of one Ti adatom on Pt(111) under 3% of biaxial tension", "series": ["Adatoms on Pt(111) under 3% of biaxial tension, in which the adatom changes", "Ti adatoms on Pt(111), under strain, in which the biaxial strain changes"], "substrate": "The cell has Pt₆₄ and one adatom, in 11.42 × 11.42 Å at 60°, and is 22.3 Å high. It was cut from the fcc crystal (a = 3.918 Å in PBEsol), with close-packed rows along x, and its lowest 32 atoms are held. The clean slab was relaxed in each semilocal method, also from one random shake, which found nothing lower by over 0.02 eV. No other reconstruction was tried, whatever the real face does.", "method": {"PBEsol": "Plane-wave PAW in the DFT code, with a cutoff of 420 eV (the middle of a smooth one), 3 × 3 k-points centred on Γ, Gaussian smearing of 0.15 eV extrapolated to zero, and a dipole correction. Sites and saddles were run without spin, unless a test of each found a lower magnetic state. Each site and saddle is converged to 0.03 eV/Å on DFT's own forces, and each saddle's DFT curvature along its path is negative or nearly zero, unless a doubt says otherwise. Forces had an SCF tolerance of 1e-6 eV an atom, which is looser than the default. Each energy had the default, and the program's search for lower electronic states. In a magnetic slab that search keeps the order of the slab's moments.", "r²SCAN+rVV10": "Converged in the same way at its own lattice constant (+0.2%), with a cutoff of 570 eV. Its points began at PBEsol's, and it had no search of its own for other sites or paths.", "RPBE": "Converged in the same way at its own lattice constant (+1.9%), with a cutoff of 420 eV. Its points began at PBEsol's, and it had no search of its own for other sites or paths.", "search": "The learned potential PET-MAD-S v1.6.0 and then PET-OMAD-S v1.0.0, corrected to this case's 18 PBEsol points, proposed the structures. From 6 unlike places it found 2 sites and traced 2 paths between sites, and 4 exchanges with one surface atom, of which DFT followed the lowest if it came within about 0.6 eV of the hops. Every energy here is DFT's, but which sites a saddle joins, and the stability of each point in other directions, rest on that corrected potential.", "left_out": "The energies have no zero-point or thermal part, and no spin–orbit coupling. The cell is neutral, and the surface has no defects but those named."}, "known_errors": ["No measurement on a strained, capped, alloyed or partly covered metal was compared. Against 87 measured barriers on flat faces, mostly of metals, r²SCAN+rVV10's median error is 26% (0.08 eV), more often too high than too low, which misses our mark of 20%. Between cases that share an adatom or a substrate and differ by over 0.1 eV, it has the right order in 169 of 186 pairs, with a mean error of 47% of the mean difference. The measurements have errors too, and those of different laboratories sometimes differ severalfold. On the 67 that all three have, the median errors are 25% in r²SCAN+rVV10, 26% in PBEsol and 19% in RPBE.", "Against 26 measured adsorption energies of metal atoms, nearly all on metals, r²SCAN+rVV10's median error is 26% (0.53 eV; always guessing the measured median gives 15%), and it binds too strongly in 21. That misses our mark of 10%.", "A harder search from other starts, begun on another potential, was made for 24 random cases of this sort. It changed none of 31 barriers by over 0.03 eV, and 2 more had a value in only one of the searches. Rearranged structures are only met by chance, and it met one over 0.1 eV below the usual search's lowest in 1 of those cases. In one its lowest site was 1.6 eV (20%) higher.", "In 15 random cases on flat metals, two more layers with a finer k-mesh and more vacuum changed barriers by a mean of 0.01 eV (2% of their mean size) and at most 0.03 eV, and adsorption energies by a mean of 0.04 eV (1% or less of their mean size) and at most 0.14 eV. In 1 case the larger cell gave no barrier. In one more the two cells' lowest sites were unlike structures, 2.8 eV apart.", "In 11 random cases on flat metals, a wider cell changed barriers by a mean of 0.01 eV (3% of their mean size) and at most 0.07 eV, and adsorption energies by a mean of 0.04 eV (1% of their mean size) and at most 0.11 eV. In one more the two cells' lowest sites were unlike structures, 1.1 eV apart."], "meanings": "An adsorption energy is from the clean slab and the free atom, and is negative where the atom binds. A barrier for hopping is the highest saddle on the lowest route that was found from the adatom's lowest site to a copy of it, less that site's energy. A structure counts as rearranged, and not as a site, if an atom of the slab has left its place, or if the adatom lies over 2 Å below where it would touch the slab from above (by covalent radii). In an exchange the adatom takes a surface atom's place, and that atom becomes the adatom. Its barrier also counts from the lowest site.", "doubts": ["Some of these results are doubtful; see the notes after them."], "energies_eV": {"barrier for hopping, in the easiest direction": {"PBEsol": 0.389, "r²SCAN+rVV10": 0.405, "RPBE": 0.354}, "barrier for exchange with a surface atom": {"PBEsol": 0.852, "r²SCAN+rVV10": 0.739, "RPBE": 0.432}, "adsorption energy": {"PBEsol": -7.712, "r²SCAN+rVV10": -6.93, "RPBE": -6.631}}, "agreement_between_methods": ["The barrier for hopping spans 0.051 eV among these 3 methods, or 13% of their mean size.", "The adsorption energy spans 1.081 eV among these 3 methods, or 15% of their mean size.", "Of the easiest hop and exchange, the easiest hop is lower in PBEsol, r²SCAN+rVV10 and RPBE.", "They agree on the sign of each energy that more than one of them gives."], "rates_per_second": {"about": "At 25, 100, 250 and 400 °C, for crossing one copy of that saddle from the site that its barrier counts from, by transition-state theory with no tunnelling or recrossing. Every method takes PBEsol's prefactors, which treat the adatom alone, on a held slab, as a quantum harmonic oscillator. The prefactors haven't been checked against measurements, and an error of 0.1 eV in a barrier changes a rate 49-fold at 25 °C and 5.6-fold at 400 °C.", "hopping, in the easiest direction": {"prefactor": "4.5e12, 4.5e12, 4.5e12, 4.5e12 (from vibrations of 6.0, 6.0 and 8.0 THz at the site, and 7.3 and 8.8 THz across the saddle)", "PBEsol": "1.2e6, 2.5e7, 8.0e8, 5.5e9", "r²SCAN+rVV10": "6.4e5, 1.5e7, 5.6e8, 4.1e9", "RPBE": "4.6e6, 7.4e7, 1.7e9, 1.0e10", "fastest_over_slowest": "7.3, 4.9, 3.1, 2.4"}, "exchange with a surface atom": {"prefactor": "4.5e12, 4.5e12, 4.5e12, 4.5e12 (assumed to be that for hopping in the easiest direction, so these rates may be tenfold off or more)", "PBEsol": "1.8e-2, 1.4e1, 2.8e4, 1.9e6", "r²SCAN+rVV10": "1.4e0, 4.7e2, 3.4e5, 1.3e7", "RPBE": "2.2e5, 6.5e6, 3.1e8, 2.6e9", "fastest_over_slowest": "1.3e7, 4.7e5, 1.1e4, 1.4e3"}}, "routes_in_PBEsol": {"barrier for hopping, in the easiest direction": "Routes of this height span the whole plane. On the corrected potential one of them has 2 moves, of 1.7 and 1.7 Å, and advances by (2.9, 0.0) Å.", "barrier for exchange with a surface atom": "On the corrected potential the Pt atom that is pushed out ends 2.6 Å from where the adatom was."}, "sites_and_saddles_in_PBEsol": {"lowest site": {"place": "an hcp hollow (above an atom of the second layer)", "nearest_neighbours_A": "3 Pt at 2.32", "height_over_the_clean_slab's_outermost_atom_A": 1.35, "most_displaced_atom_of_the_slab": "Pt, by 0.29 Å", "adatom's_Bader_charge_e": 1.37, "adatom's_Hirshfeld_moment_muB": 0.0, "change_in_the_work_function_eV": -0.85, "atoms_around_the_adatom_A": "Ti 0.00 0.00 0.00; Pt 0.00 -1.93 -1.29; Pt 1.67 0.97 -1.29; Pt -1.67 0.97 -1.29; Pt 0.00 0.00 -3.34; Pt 2.84 -1.64 -1.32; Pt -2.84 -1.64 -1.32; Pt 0.00 3.28 -1.32"}, "saddle of the hop": {"energy_over_the_lowest_site_eV": 0.389, "place": "a bridge", "nearest_neighbours_A": "2 Pt at 2.26, 1 Pt at 2.68", "height_over_the_clean_slab's_outermost_atom_A": 1.52, "most_displaced_atom_of_the_slab": "Pt, by 0.29 Å", "adatom's_Bader_charge_e": 1.35, "adatom's_Hirshfeld_moment_muB": 0.0, "change_in_the_work_function_eV": -0.97, "adatom's_rough_share_of_the_motion_along_the_path": 0.8, "atoms_around_the_adatom_A": "Ti 0.00 0.00 0.00; Pt -0.91 -1.45 -1.48; Pt 0.80 1.52 -1.48; Pt 2.00 -1.15 -1.37; Pt -2.13 1.23 -1.41; Pt -0.75 0.43 -3.60; Pt 3.55 1.31 -1.50; Pt 0.65 -3.73 -1.51; Pt -0.80 3.80 -1.52; Pt -3.69 -1.21 -1.52"}, "saddle of the exchange": {"energy_over_the_lowest_site_eV": 0.852, "nearest_neighbours_A": "1 Pt at 2.26, 2 Pt at 2.34, 1 Pt at 2.62", "height_over_the_clean_slab's_outermost_atom_A": 0.62, "most_displaced_atom_of_the_slab": "Pt, by 1.30 Å, with its neighbours 1 Ti at 2.26, 2 Pt at 2.49 Å", "adatom's_Bader_charge_e": 1.46, "adatom's_Hirshfeld_moment_muB": 0.0, "change_in_the_work_function_eV": -0.25, "adatom's_rough_share_of_the_motion_along_the_path": 0.3, "atoms_around_the_adatom_A": "Ti 0.00 0.00 0.00; Pt 0.00 -2.25 0.25; Pt -1.79 1.36 -0.62; Pt 1.79 1.36 -0.62; Pt 0.00 0.32 -2.60; Pt 2.77 -1.27 -0.55; Pt -2.77 -1.27 -0.55; Pt 0.00 3.58 -0.61; Pt -1.37 -2.08 -2.72; Pt 1.37 -2.08 -2.72; Pt -2.87 0.32 -2.82; Pt 2.87 0.32 -2.82"}, "end of the exchange": {"nearest_neighbours_A": "1 Pt at 2.34, 1 Pt at 2.61, 1 Pt at 2.62, 2 Pt at 2.67, 1 Pt at 2.73", "height_over_the_clean_slab's_outermost_atom_A": 0.01, "most_displaced_atom_of_the_slab": "Pt, by 2.22 Å, with its neighbours 1 Ti at 2.34, 2 Pt at 2.57 Å", "place": "in the place of the atom that it pushed out", "adatom's_Bader_charge_e": 1.56, "adatom's_Hirshfeld_moment_muB": 0.0, "change_in_the_work_function_eV": -0.33, "atoms_around_the_adatom_A": "Ti 0.00 0.00 0.00; Pt 1.37 -0.80 1.72; Pt 0.19 1.50 -2.14; Pt -1.20 -0.92 -2.14; Pt -1.26 2.35 0.00; Pt -2.67 -0.08 0.00; Pt 1.56 -0.90 -2.05; Pt 1.60 2.36 0.00; Pt -1.25 -2.57 0.00; Pt 3.15 -0.01 0.02; Pt 1.58 -2.72 0.02; Pt -2.67 1.54 -2.20; Pt 0.17 -3.40 -2.19; Pt 3.04 1.55 -2.19"}, "other site 1": {"energy_over_the_lowest_site_eV": 0.077, "place": "an fcc hollow (above no atom of the second layer)", "nearest_neighbours_A": "3 Pt at 2.32", "height_over_the_clean_slab's_outermost_atom_A": 1.46, "most_displaced_atom_of_the_slab": "Pt, by 0.26 Å", "adatom's_Bader_charge_e": 1.35, "adatom's_Hirshfeld_moment_muB": 0.0, "change_in_the_work_function_eV": -0.88, "atoms_around_the_adatom_A": "Ti 0.00 0.00 0.00; Pt -1.63 -0.94 -1.35; Pt 1.63 -0.94 -1.35; Pt 0.00 1.88 -1.35; Pt -2.87 1.66 -1.43; Pt 0.00 -3.31 -1.43; Pt 2.87 1.66 -1.43; Pt 1.40 0.81 -3.55; Pt -1.40 0.81 -3.55; Pt 0.00 -1.61 -3.55"}}, "clean_surface": {"work_function_eV": {"PBEsol": 5.74, "r²SCAN+rVV10": 5.69, "RPBE": 5.46}, "top_layer's_d_band_centre_from_the_Fermi_level_eV": {"PBEsol": {"Pt": -2.2}}, "largest_Hirshfeld_moment_of_an_atom_muB": {"PBEsol": 0.0, "r²SCAN+rVV10": 0.39, "RPBE": 0.0}}, "free_atom": {"moment_muB": {"PBEsol": 4.0, "r²SCAN+rVV10": 4.0, "RPBE": 3.7}, "note": "Each is that method's lowest state, while the real atom has 2 unpaired electrons (by ASE's table)."}, "notes_on_the_results": {"doubts": ["For the clean slab, the program warned in RPBE that it couldn't rule out a lower magnetic state.", "The clean slab is magnetic in r²SCAN+rVV10 (up to 0.39 μB on an atom), but not in PBEsol and RPBE. That magnetism may be an error of the functional, which its values then carry."]}, "run_times": ["r²SCAN+rVV10 relaxation of a bulk metal in the DFT code (1 atoms): 10 s on 8 vCPUs (AMD EPYC).", "r²SCAN+rVV10 relaxation of a clean slab (64 atoms): 1,389 s on 16 vCPUs (AMD EPYC).", "PBEsol relaxation of a bulk metal in the DFT code (1 atoms): 7 s on 8 vCPUs (AMD EPYC).", "PBEsol relaxation of a clean slab, 2 runs (64 atoms): 61 to 450 s each on 16 vCPUs (AMD EPYC 9755).", "search for sites and paths on the learned potential PET-MAD-S v1.6.0 (65 atoms): 167 s on 8 vCPUs (AMD EPYC).", "PBEsol single points that steer the search in the DFT code, 4 runs (65 atoms): 13 to 21 s each on one H100.", "search for sites and paths on the learned potential PET-OMAD-S v1.0.0, corrected to the DFT points so far, 3 runs (65 atoms): 97 to 146 s each on 8 vCPUs (AMD EPYC, Intel Xeon).", "PBEsol points that settle a minimum, and its search for lower states, in the DFT code, 3 runs (65 atoms): 25 to 33 s each on one H100.", "PBEsol points that settle a saddle, and its search for lower states, in the DFT code, 2 runs (65 atoms): 35 to 36 s each on one H100.", "PBEsol single point of a clean slab, with the search for lower states, in the DFT code (64 atoms): 286 s on 16 vCPUs (AMD EPYC).", "PBEsol states of a free atom in the DFT code (1 atoms): 24 s on 8 vCPUs (AMD EPYC).", "PBEsol single points for the adatom's vibrations in the DFT code, 2 runs (65 atoms): 20 to 21 s each on one H100.", "r²SCAN+rVV10 single point of a clean slab, with the search for lower states, in the DFT code (64 atoms): 1,028 s on 16 vCPUs (AMD EPYC 9755).", "r²SCAN+rVV10 states of a free atom in the DFT code (1 atoms): 54 s on 8 vCPUs (AMD EPYC).", "r²SCAN+rVV10 points that settle a minimum, and its search for lower states, in the DFT code, 2 runs (65 atoms): 46 to 47 s each on one H100.", "r²SCAN+rVV10 points that settle a saddle, and its search for lower states, in the DFT code, 2 runs (65 atoms): 72 to 107 s each on one H100.", "RPBE relaxation of a bulk metal in the DFT code (1 atoms): 8 s on 8 vCPUs (AMD EPYC).", "RPBE relaxation of a clean slab, 2 runs (64 atoms): 93 to 1,305 s each on 16 vCPUs (AMD EPYC 9755, Intel Xeon).", "RPBE single point of a clean slab, with the search for lower states, in the DFT code (64 atoms): 1,497 s on 16 vCPUs (Intel Xeon 6975P-C).", "RPBE states of a free atom in the DFT code (1 atoms): 65 s on 8 vCPUs (AMD EPYC).", "RPBE points that settle a minimum, and its search for lower states, in the DFT code, 2 runs (65 atoms): 31 to 40 s each on one H100.", "RPBE points that settle a saddle, and its search for lower states, in the DFT code, 2 runs (65 atoms): 37 to 61 s each on one H100."]}